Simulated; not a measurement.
{"formula": "NaLiBrCl", "space_group": "P6_3mc", "property": "band gap", "method": {"name": "HSE06, without phonons or spin–orbit coupling, but for the values that name the coupling", "program": "dft"}, "notes": ["The change that spin–orbit coupling makes to the gap is from HSE06 made self-consistent with it."], "values": {"band_gap_eV": 6.25, "gap_type": "direct", "valence_top_at": "Γ", "conduction_bottom_at": "Γ", "least_direct_gap_eV": 6.25, "band_gap_with_spin_orbit_eV": 6.12, "least_direct_gap_with_spin_orbit_eV": 6.12}, "structure": {"cell": {"a": 4.078, "c": 13.194}, "sites": [["Na", "2b", "1/3", "2/3", 0], ["Li", "2a", 0, 0, 0.2354], ["Br", "2b", "1/3", "2/3", 0.6538], ["Cl", "2a", 0, 0, 0.406]], "relaxed_in": "r²SCAN+rVV10", "starting_structure": "a calculated one from the Alexandria database"}, "ground_state": {"method": "r²SCAN+rVV10", "program": "dft", "energy_above_hull_meV_per_atom": 56, "band_gap_eV": 5.62, "magnetic_order": "none"}, "notes_on_the_results": {"on_the_method": {"known_error": "In our tests on 19 halides to which it gave over 6 eV, HSE06 was 2 eV narrower than the measured gap on average."}}, "run_times": {"this_property": ["HSE06 single point with band energies (8 atoms, 50 k-points, bands at 4 k-points): 20 s on 16 vCPUs (Intel Xeon).", "r²SCAN+SOC single point with band energies (8 atoms, 50 k-points, with a search for the band edges over many further k-points): 7 s on 16 vCPUs (Intel Xeon).", "HSE06+SOC single point (8 atoms, 50 k-points): 1.9 min on 16 vCPUs (Intel Xeon).", "r²SCAN single point, 2 runs (8 atoms): 10 s (243 k-points) and 11 s (72 k-points) on 4 vCPUs (Intel Xeon).", "r²SCAN single point with band energies, 2 runs (8 atoms, 72 k-points): 5 s (bands at 3 k-points) and 15 s (bands at 48 k-points) on 4 vCPUs (Intel Xeon).", "Together these used 40 vCPU-minutes."]}}